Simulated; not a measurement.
{"material": "amorphous Si₆₁Ti₃₀Nb₉ oxide", "nominal_atomic_percent": {"Nb": 2.96, "O": 67.16, "Si": 20.03, "Ti": 9.85}, "how_its_cells_were_made": "The learned potential PET-MAD-S 1.6 cooled 6 melts of about 98 atoms (starting temperature 3800 to 4400 K) at 83 to 97 K/ps, with its pressure corrected to DFT's, to 45% of their starting temperature, and then to 300 K in a few ps. VASP, in r²SCAN+rVV10 without spin, then relaxed each glass's atoms and volume at 0 K. Springs kept the hot anions from pairing. So fast a quench leaves more disorder than a real glass has, and the composition may really crystallise or unmix.", "cell": "Number 2 of 6. One cell's values scatter about the glass's.", "atoms_in_the_cell": {"Nb": 4, "O": 66, "Si": 19, "Ti": 9}, "structure": {"method": "A learned potential's quench, last relaxed in r²SCAN+rVV10 by our DFT code.", "cubic_cell_side_angstrom": 11.352, "positions_angstrom": {"Nb": [[8.49, 6.87, 8.95], [3.28, 4.24, 9.76], [1.64, 0.35, 6.12], [11.29, 5.56, 10.42]], "O": [[2.61, 5.2, 7.73], [7.86, 2.55, 8.4], [10.37, 10.99, 2.03], [0.85, 5.75, 5.87], [4.23, 0.11, 3.54], [0.42, 1.32, 0.18], [5.33, 9.9, 9.92], [4.01, 6.44, 2.11], [7.43, 3.79, 10.66], [2.04, 7.76, 0.87], [6.39, 10.44, 4.68], [10.78, 8.14, 1.41], [7.87, 8.37, 4.26], [2.16, 5.57, 10.56], [7.83, 10.16, 2.38], [0.77, 9.91, 11.33], [2.78, 6.75, 4.42], [8.83, 10.7, 11.29], [2.78, 9.14, 9.54], [4.11, 3.27, 7.92], [9.31, 6.17, 2.56], [0.0, 3.69, 10.53], [10.26, 3.0, 1.47], [8.34, 3.71, 3.09], [6.82, 1.2, 10.4], [6.96, 5.49, 1.71], [9.39, 6.83, 7.49], [2.32, 10.38, 4.92], [10.77, 9.87, 9.01], [5.0, 5.57, 6.86], [4.72, 7.91, 8.19], [3.53, 3.91, 5.39], [9.02, 1.63, 6.24], [6.5, 1.1, 6.62], [4.25, 0.98, 9.06], [7.39, 5.82, 4.34], [0.33, 7.59, 10.25], [2.71, 2.8, 10.42], [0.24, 5.44, 8.52], [4.47, 7.59, 10.79], [8.27, 8.66, 9.43], [0.05, 5.73, 1.0], [5.83, 2.9, 1.39], [1.57, 10.39, 7.49], [1.96, 10.96, 2.36], [1.7, 1.8, 4.74], [11.16, 0.28, 5.74], [3.51, 8.91, 3.05], [5.92, 1.83, 3.88], [10.0, 1.81, 3.85], [4.67, 0.51, 0.77], [3.93, 0.88, 6.31], [6.65, 7.47, 6.38], [5.34, 7.43, 4.16], [6.7, 6.24, 8.7], [0.29, 6.87, 3.5], [3.39, 2.61, 2.54], [2.02, 1.67, 7.57], [1.36, 7.66, 7.63], [8.97, 10.82, 4.65], [9.45, 5.86, 10.28], [9.38, 1.99, 10.5], [8.36, 11.34, 8.23], [8.35, 1.28, 1.84], [1.43, 4.56, 3.61], [4.62, 4.86, 10.95]], "Si": [[0.62, 8.34, 0.31], [8.82, 11.09, 1.5], [3.62, 1.62, 7.74], [3.82, 4.51, 6.82], [6.82, 7.27, 4.78], [7.76, 9.96, 3.99], [4.32, 8.68, 9.58], [1.19, 6.09, 7.4], [5.74, 6.84, 7.54], [9.21, 2.45, 2.59], [9.77, 0.8, 5.09], [7.88, 2.38, 10.01], [10.67, 2.48, 11.35], [8.01, 5.29, 2.94], [10.75, 6.69, 2.16], [7.92, 1.29, 7.36], [3.91, 7.39, 3.43], [3.01, 10.4, 3.45], [1.34, 6.0, 4.34]], "Ti": [[9.12, 10.26, 9.5], [6.21, 4.33, 0.54], [2.51, 3.16, 4.02], [0.6, 11.21, 1.21], [5.52, 0.62, 5.12], [1.14, 9.13, 8.69], [5.25, 0.3, 10.44], [3.34, 6.63, 0.42], [4.84, 1.58, 2.33]]}}, "density": {"method": "The volume that VASP's r²SCAN+rVV10 gave after the learned potential's quench.", "known_error": "It was 4% from the measured density (root mean square) in 45 oxide glasses and dense films.", "g_per_cm3": 2.72}, "thermal_conductivity": {"method": "Calculated by the harmonic theory of Allen and Feldman, in r²SCAN+rVV10 without spin, by our plane-wave PAW DFT code. That relaxed the cell's atoms again at its volume, to 0.003 eV/Å, and found its force constants by perturbation theory, at 500 eV and Γ. They were interpolated to 4×4×4 wavevectors, with the long-ranged forces of the Born charges. A mode's diffusivity sums its couplings to the others by the heat flux, and we gave that sum's delta function a Gaussian's standard deviation of 1.4 meV, which is four spacings of the lower half of the modes. The modes have Bose–Einstein statistics, and the structure is frozen at every temperature. Anharmonicity, the long free paths of sound waves, any electrons' heat and a film's interfaces are left out.", "known_error": "It usually reads low, and it failed its check on films. For about 55 bulk oxide glasses at room temperature, it gave a median 0.8 of the measured value, and 0.65 to 1.1 for eight in ten. About a quarter of those were measured as diffusivities, which we multiplied by our own heat capacities. For 19 oxide and nitride films the median was 0.8 too, but that range was 0.5 to 1.6, and it predicted the changes between one laboratory's films no better than assuming none. In–Zn and In–Ga–Zn oxides read 0.45 to 0.75, and no oxide of Hf or Zr could be checked. Other temperatures are nearly unchecked, and the cold values can be much lower still, as Si₃N₄'s was at 100 K.", "at_300_k_w_per_m_k": 0.87, "along_x_y_and_z_at_300_k_w_per_m_k": [0.805, 0.836, 0.969], "by_temperature_w_per_m_k": {"100 K": 0.471, "150 K": 0.633, "200 K": 0.739, "250 K": 0.814, "300 K": 0.87, "400 K": 0.947, "500 K": 0.995, "600 K": 1.03}}, "dielectric_response": {"method": "Perturbation theory in r²SCAN+rVV10 by our DFT code, on a shifted 2×2×2 mesh, with the ions' part from the harmonic modes at Γ. One soft mode can dominate that part in a cell.", "known_error": "These weren't themselves checked against measurements. In 356 oxide cells both constants were a median 2% above those of a method in VASP, whose static constant erred by about 25% against measured oxides. That one was 1.6 to 1.8 times too high for five of nine films with much La or Zr, and only 0.4 to 0.6 of the four highest measured constants, those of Nb₂O₅, SrTa₂O₆, LaLuO₃ and a bismuth borate.", "electronic_dielectric_constant": 2.87, "static_dielectric_constant": 6.93, "mean_born_charges_e": {"Nb": 4.94, "O": -1.92, "Si": 3.64, "Ti": 4.24}}, "run_times": ["r²SCAN+rVV10 relaxation, perturbation theory with a field and Allen–Feldman sums in our DFT code (98 atoms): 435 s on 16 vCPUs (AMD EPYC)."]}